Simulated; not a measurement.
{"formula": "Ba4Ti11O26", "space_group": "P1", "property": "surface energy and band edges", "of": {"face": "(1 0 0)", "terminations": ["O, with O at 0.20 Å, Ti2O at 0.46 Å, O at 0.70 Å, O at 0.91 Å and Ti at 1.17 Å beneath it as cut", "2 O, with Ba at 0.26 Å beneath it as cut"]}, "method": {"name": "r²SCAN on a slab", "program": "dft"}, "notes": ["The cut breaks 10.2 Ba–O (2.62 to 2.93 Å) and 10.2 Ti–O (1.90 to 2.18 Å) bonds per nm², for the two new faces together.", "The slab's two sides differ, so its energy and stress are their means, and any pair of numbers is in the order of the terminations.", "The slab is bare and stoichiometric. A learned potential (PET-OMat) chose its cut.", "The remaining notes are on the crystal's structure and ground state.", "In a wide-gap oxide of Ti, V, Nb, Ta, Mo or W, the gap in r²SCAN is typically 0 to 15% below the measured edge of absorption, by our tests."], "caution": "Some of these results are doubtful; see the notes after them.", "structure": {"cell": {"a": 7.769, "b": 7.886, "c": 9.938, "alpha": 91.8, "beta": 113.01, "gamma": 104.22}, "sites": [["Ba", "1a", 0, 0, 0], ["Ba", "1a", 0.1627, 0.798, 0.4339], ["Ba", "1a", 0.5135, 0.9904, 0.0004], ["Ba", "1a", 0.6832, 0.7987, 0.4357], ["Ti", "1a", 0.041, 0.5591, 0.7904], ["Ti", "1a", 0.1557, 0.2394, 0.6748], ["Ti", "1a", 0.2349, 0.6603, 0.127], ["Ti", "1a", 0.3424, 0.4285, 0.4612], ["Ti", "1a", 0.3741, 0.3995, 0.0114], ["Ti", "1a", 0.4549, 0.1422, 0.3256], ["Ti", "1a", 0.5479, 0.5709, 0.7954], ["Ti", "1a", 0.6503, 0.2376, 0.6721], ["Ti", "1a", 0.843, 0.4253, 0.4583], ["Ti", "1a", 0.8507, 0.4028, 0.0109], ["Ti", "1a", 0.9528, 0.1406, 0.3227], ["O", "1a", 0.0328, 0.0519, 0.5282], ["O", "1a", 0.0934, 0.3872, 0.4763], ["O", "1a", 0.1059, 0.4229, 0.9874], ["O", "1a", 0.1617, 0.7554, 0.9326], ["O", "1a", 0.2218, 0.1618, 0.8493], ["O", "1a", 0.2239, 0.1773, 0.3409], ["O", "1a", 0.2826, 0.4999, 0.803], ["O", "1a", 0.3049, 0.5651, 0.3143], ["O", "1a", 0.3487, 0.9048, 0.2291], ["O", "1a", 0.3955, 0.2408, 0.1456], ["O", "1a", 0.4095, 0.3001, 0.6545], ["O", "1a", 0.4582, 0.6211, 0.115], ["O", "1a", 0.4684, 0.6308, 0.6014], ["O", "1a", 0.5314, 0.0482, 0.524], ["O", "1a", 0.5847, 0.3776, 0.4704], ["O", "1a", 0.5935, 0.4145, 0.9676], ["O", "1a", 0.6493, 0.78, 0.89], ["O", "1a", 0.7216, 0.1649, 0.8478], ["O", "1a", 0.7217, 0.1772, 0.3461], ["O", "1a", 0.7829, 0.4999, 0.8015], ["O", "1a", 0.812, 0.5632, 0.3306], ["O", "1a", 0.8547, 0.9266, 0.2346], ["O", "1a", 0.8853, 0.2496, 0.1446], ["O", "1a", 0.9158, 0.3058, 0.6661], ["O", "1a", 0.973, 0.6416, 0.6161], ["O", "1a", 0.982, 0.6253, 0.115]], "relaxed_in": "r²SCAN", "starting_structure": "a calculated one from the Materials Project", "slab": {"atoms": 123, "thickness_A": 20.6, "surface_cell": {"a": 7.89, "b": 9.94, "gamma": 91.8}}}, "values": {"mean_surface_energy_J_per_m2": null, "ionisation_energy_eV": null, "electron_affinity_eV": null}, "ground_state": {"method": "r²SCAN", "program": "dft", "energy_above_hull_meV_per_atom": 35, "magnetic_order": "none"}, "notes_on_the_results": {"notes": ["As cut, the slab has an electric field inside, from a polar cut or from charge that passes between its sides, and it wasn't relaxed. Another termination of this face needn't have one. Such a field tilts a slab's levels, and makes its energy depend on its thickness. So its figures are unreliable, and none is given as a value.", "The remaining notes are on the crystal's structure and ground state.", "Another structure of this formula, one from the Materials Project in space group P1 too but with its atoms arranged differently, lies 12 meV per atom below the crystal."], "on_the_method": {"known_error": "None applies, since it gives no value."}}, "run_times": {"this_property": ["The learned potential PET-OMat, first guess at the structure, which DFT may not use (41 atoms): 20 s on 4 vCPUs (AMD EPYC).", "The learned potential PET-OMat, screening and relaxations of candidate slabs, 6 runs: from 2.4 min (at most 128 atoms, 1 face) to 11 min (at most 128 atoms, 13 faces) on 16 vCPUs, summing to 28 min.", "r²SCAN single point, 30 runs: from 12 s (41 atoms, 36 k-points) to 21 min (123 atoms, 42 k-points, cell with vacuum) on 16 vCPUs, summing to 3.0 h.", "r²SCAN single point (205 atoms, 28 k-points, cell with vacuum): 11 min on 32 vCPUs (Intel Xeon).", "r²SCAN relaxation in a fixed cell, 2 runs (3 k-points, cell with vacuum, 9 steps): 3.8 min (123 atoms) and 6.1 min (205 atoms) on 16 vCPUs (Intel Xeon).", "r²SCAN single point with band energies, 3 runs: from 16 s (41 atoms, 18 k-points, bands at 1 k-point) to 11 min (205 atoms, 6 k-points, bands at 17 k-points, cell with vacuum) on 16 vCPUs (Intel Xeon), summing to 12 min.", "HSE06 single point with band energies (41 atoms, 12 k-points, bands at 4 k-points): 1.9 min on 16 vCPUs (Intel Xeon).", "HSE06 single point (123 atoms, 2 k-points, cell with vacuum): 5.1 min on 16 vCPUs (Intel Xeon).", "Together these used 70 vCPU-hours.", "These runs were for 9 cuts of its faces together."]}}